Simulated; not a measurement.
{"formula": "CaCu2In9", "space_group": "I4_1/amd", "property": "optical response and colour of a metal", "method": {"name": "r²SCAN", "program": "dft", "known_error": "In our tests on 21 metals, its reflectance near 633 nm missed the measured one by 4 percentage points in the median, but by 19 to 28 in copper, TiN and AuAl₂, and in an earlier test by 38 in VN."}, "notes": ["The spectrum is that of independent particles, without local fields or spin–orbit coupling. The free electrons' damping isn't calculated, but taken as 0.1 eV. The transitions between bands are smeared by 0.1 eV, and their lifetimes, which would smooth peaks and dips, are left out.", "A reflectance is a flat surface's at normal incidence, and the colour is that of its mirror reflection in daylight. They and ε are means over polarisations. The film is free-standing and has that mean ε, and the sunlight is AM1.5G. The sphere is far smaller than the wavelength, and a value for a range is a mean over photon energy.", "The lowest plasmon is taken as the first energy at which ε₁ rises through zero with an ε₂ under 2, or under 5 if that zero is sharp. The strongest peak of energy loss can lie far higher. Over 8 eV ε₁ often grazes zero, so the plasmon can be many eV wide, and another zero could have counted. Its energy hasn't been tested against measurement."], "caution": "The crystal's structure or ground state is in some doubt; see the notes after the results.", "values": {"unscreened_plasma_energy_of_free_electrons_eV": 4.09, "least_unscreened_plasma_energy_over_polarisations_eV": 3.75, "polarisation_of_plasmon_and_onset": "along c", "lowest_plasmon_eV": 10.95, "interband_onset_eV": null, "reflectance_percent": {"450 nm": 79, "550 nm": 80, "633 nm": 80, "650 nm": 80}, "permittivity_at_633_nm": {"ε1": -28, "ε2": 27}, "interband_ε2": {"0.5 eV": 161, "0.75 eV": 116, "1 eV": 91, "1.25 eV": 67, "1.5 eV": 47, "2 eV": 25, "3 eV": 9.1, "5 eV": 2.3}, "plasmonic_quality_−ε1/ε2_at_633_nm": 1.1, "colour_CIELAB": {"L*": 92, "a*": 0, "b*": 0, "C*": 0}, "sunlight_absorbed_by_an_opaque_piece_percent": 20, "daylight_through_a_10_nm_film_percent": 14, "width_of_hyperbolic_range_eV": 0.0, "absorption_of_a_small_sphere_in_water_um2_per_um3": {"400 to 700 nm": 7.7, "700 to 1350 nm": 1.9}, "mean_interband_ε2_from_800_to_2500_nm": 92}, "structure": {"origin_choice": 2, "cell": {"a": 11.253, "c": 9.218}, "sites": [["Ca", "4a", 0, 0.75, 0.125], ["Cu", "8d", 0, 0, 0.5], ["In", "4b", 0, 0.25, 0.375], ["In", "32i", 0.1284, 0.0668, 0.1528]], "relaxed_in": "r²SCAN", "starting_structure": "a guess, made by putting other elements into a known structure and scaling its cell"}, "ground_state": {"method": "r²SCAN", "program": "dft", "energy_above_hull_meV_per_atom": 138, "magnetic_order": "none"}, "notes_on_the_results": {"notes": ["The free electrons' plasma energy is 4.09 eV (3.8 across c and 4.7 along c). The plasmon is given for light polarised along c, where the crystal conducts best. With the transitions between bands, the lowest plasmon lies at 10.95 eV, where that polarisation's ε₁ rises through zero and ε₂, with the free electrons' part, is 0.28.", "For light polarised along c, the ε₂ of the transitions between bands is already over 1 at 0.3 eV, the lowest energy that is looked at, so no onset is given. A clear window, in which it stays under 1 just above the plasmon, is looked for only where the plasmon lies under 5 eV.", "At 633 nm, depending on the polarisation, it reflects 78% across c and 83% along c, a contrast of 5 points.", "The absorption of a small sphere of it in water has no strong, clear peak between 0.5 and 5 eV, but rises to 137 μm² per μm³ by 5 eV. The sphere's plasmon needs ε₁ near −3.5 and a small ε₂.", "The remaining notes are on the crystal's structure and ground state.", "The crystal's relaxation moved far from the starting structure."]}, "run_times": {"this_property": ["r²SCAN single point with independent-particle optics (24 atoms, 96 k-points, 48-point k-mesh for the optics, 340 bands, k·p interpolation between the k-points): 6.7 min on 4 vCPUs (Intel Xeon)."]}}